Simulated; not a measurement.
{"formula": "Sr3Ni2Rh7", "space_group": "R-3m", "property": "magnetic ground state among collinear orders", "method": {"name": "r²SCAN", "program": "dft", "known_error": "On metals of V to Ni other than oxides and halides in our tests, it told rightly whether a magnet has a net moment or is an antiferromagnet in 82 of 96, made strong magnets' net moments 14% too large on average, and gave moments to 13 of 22 that have no magnetic order. Its competing phases and elements may have used any of our builds. Put on one zero, their energies agreed within 0.13 meV per atom in nine of ten, but about one magnetic run in fifty ended in another state."}, "notes": ["The moments are spins alone, and a site's is that within a sphere whose radius is about 0.4 of its atom's shortest bond.", "A label such as Rh2 counts that element's sites, in the structure's order.", "Plain r²SCAN's moments in the antiferromagnetic metals that we tested were about right where the measured ones are large, but 1 to 2 μB too high where those are about 2 μB or less. Plain r²SCAN also gives moments, small or large, to many metals that have no magnetic order."], "caution": "Some of these results are doubtful; see the notes after them.", "values": {"magnetic_order": "antiferromagnetic", "kind_of_order_is_decided_in_this_method": true, "net_moment_μB_per_formula_unit": 0.0, "site_moments_μB": {"Ni": [0.62, -0.62], "Rh2": [0.17, -0.17]}, "list_of_orders": [{"order": "the ground state's order (spins opposed in half of the Ni–Rh2 pairs at 2.50 Å and all of the Ni–Ni pairs at 3.10 Å)", "energy_meV_per_magnetic_atom": -5.1}, {"order": "parallel spins (0.5 μB on Ni)", "energy_meV_per_magnetic_atom": 0}, {"order": "spins opposed in all of the Ni–Ni pairs at 3.10 Å (0.1 μB on Rh)", "energy_meV_per_magnetic_atom": 1.8}]}, "structure": {"cell": {"a": 5.372, "c": 25.373}, "sites": [["Sr", "3a", 0, 0, 0], ["Sr", "6c", 0, 0, 0.1402], ["Ni", "6c", 0, 0, 0.333], ["Rh", "3b", 0, 0, 0.5], ["Rh", "18h", 0.1654, 0.8346, 0.4108]], "relaxed_in": "r²SCAN", "starting_structure": "a calculated one from the Alexandria database"}, "ground_state": {"method": "r²SCAN", "program": "dft", "energy_above_hull_meV_per_atom": 23}, "notes_on_the_results": {"notes": ["By their coarse meshes of k-points, the list's energies can be several meV off.", "Spins are opposed in all of the Ni–Ni pairs at 3.10 Å. The spins form alternating (101) layers, 1.5 to 3.0 Å apart.", "This is the lowest state found from 52 collinear starts. The list's distances and energies, per Ni, are from rougher runs with fewer k-points, on the structure relaxed from parallel spins. With the two compared states relaxed and with the full k-points, this state lies 7.1 meV per Ni below parallel spins. The list leaves out the state without moments, which lies at +13.7."]}}